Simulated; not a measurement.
{"material": "amorphous Zr₇₅Al₁₃Si₁₂ oxide", "nominal_atomic_percent": {"Al": 4.43, "O": 65.93, "Si": 4.09, "Zr": 25.55}, "how_its_cells_were_made": "The learned potential PET-MAD-S 1.6 cooled 6 melts of about 99 atoms (starting temperature 3300 to 4100 K) at 73 to 91 K/ps, with its pressure corrected to DFT's, to 45% of their starting temperature, and then to 300 K in a few ps. VASP, in r²SCAN+rVV10 without spin, then relaxed each glass's atoms and volume at 0 K. Springs kept the hot anions from pairing. So fast a quench leaves more disorder than a real glass has, and the composition may really crystallise or unmix.", "cell": "Number 6 of 6. One cell's values scatter about the glass's.", "atoms_in_the_cell": {"Al": 4, "O": 64, "Si": 4, "Zr": 25}, "structure": {"method": "A learned potential's quench, last relaxed in r²SCAN+rVV10 by our DFT code.", "cubic_cell_side_angstrom": 10.712, "positions_angstrom": {"Al": [[9.87, 3.44, 1.74], [3.8, 8.49, 9.99], [9.79, 7.05, 8.57], [3.01, 1.83, 6.45]], "O": [[3.39, 3.72, 1.87], [6.22, 2.64, 1.47], [8.75, 5.43, 6.5], [10.18, 7.51, 6.86], [2.09, 8.36, 9.65], [6.02, 10.68, 6.41], [8.14, 10.27, 7.84], [4.65, 3.23, 8.99], [4.57, 9.44, 0.51], [4.04, 6.74, 10.11], [2.64, 4.63, 10.11], [2.44, 7.17, 7.06], [8.75, 4.76, 2.33], [9.52, 1.75, 2.11], [1.75, 2.48, 5.34], [3.98, 1.53, 0.22], [5.57, 0.53, 9.12], [1.83, 1.37, 2.35], [1.65, 6.64, 1.25], [6.89, 7.35, 1.57], [1.55, 8.83, 5.19], [10.07, 3.57, 8.23], [4.21, 1.77, 3.58], [2.01, 9.65, 1.55], [3.44, 0.16, 6.02], [0.25, 8.3, 2.6], [9.67, 6.76, 0.86], [7.45, 0.55, 0.4], [9.63, 1.35, 9.42], [7.31, 2.3, 8.42], [0.66, 4.17, 2.3], [6.91, 4.28, 10.11], [7.35, 0.48, 4.44], [2.2, 2.09, 7.97], [9.88, 8.57, 9.37], [7.07, 2.89, 3.78], [6.35, 5.33, 4.25], [0.68, 5.18, 6.17], [10.22, 9.97, 0.59], [10.66, 10.7, 4.16], [8.67, 8.98, 5.17], [4.02, 7.22, 4.79], [1.61, 6.33, 3.87], [6.06, 4.73, 7.3], [0.87, 2.53, 10.48], [4.27, 8.86, 8.31], [7.12, 8.97, 9.91], [9.61, 6.26, 4.39], [5.37, 5.32, 1.9], [8.19, 9.86, 2.52], [3.4, 4.86, 7.35], [9.78, 1.03, 6.34], [8.22, 3.12, 6.24], [0.95, 10.01, 7.47], [3.58, 4.35, 4.33], [5.7, 0.11, 2.37], [9.4, 3.75, 0.06], [3.9, 7.34, 2.23], [8.41, 6.11, 9.17], [3.64, 9.79, 3.57], [6.28, 8.82, 4.01], [10.02, 3.45, 4.47], [0.49, 6.33, 9.29], [4.57, 2.66, 6.42]], "Si": [[10.1, 6.16, 5.95], [7.73, 9.6, 4.07], [4.71, 3.88, 7.48], [10.21, 2.81, 9.69]], "Zr": [[2.38, 6.22, 8.84], [6.08, 2.22, 10.14], [7.9, 5.69, 0.5], [10.61, 2.9, 6.24], [2.73, 2.64, 9.8], [2.75, 5.83, 5.5], [6.1, 9.71, 8.21], [2.11, 3.11, 3.32], [6.55, 9.31, 1.09], [5.26, 3.69, 3.12], [10.46, 9.71, 5.86], [2.29, 8.23, 3.25], [3.46, 5.64, 1.06], [8.2, 4.42, 4.58], [5.01, 0.13, 4.57], [0.5, 8.16, 0.26], [3.62, 0.27, 1.78], [2.58, 9.2, 6.95], [8.89, 10.31, 9.77], [0.23, 0.05, 2.29], [7.83, 4.32, 8.13], [7.49, 1.34, 2.41], [7.74, 1.19, 6.66], [10.64, 6.19, 2.59], [5.53, 6.95, 3.37]]}}, "density": {"method": "The volume that VASP's r²SCAN+rVV10 gave after the learned potential's quench.", "known_error": "It was 4% from the measured density (root mean square) in 45 oxide glasses and dense films.", "g_per_cm3": 4.76}, "thermal_conductivity": {"method": "Calculated by the harmonic theory of Allen and Feldman, in r²SCAN+rVV10 without spin, by our plane-wave PAW DFT code. That relaxed the cell's atoms again at its volume, to 0.003 eV/Å, and found its force constants by perturbation theory, at 500 eV and Γ. They were interpolated to 4×4×4 wavevectors, with the long-ranged forces of the Born charges. A mode's diffusivity sums its couplings to the others by the heat flux, and we gave that sum's delta function a Gaussian's standard deviation of 1.2 meV, which is four spacings of the lower half of the modes. The modes have Bose–Einstein statistics, and the structure is frozen at every temperature. Anharmonicity, the long free paths of sound waves, any electrons' heat and a film's interfaces are left out.", "known_error": "It usually reads low, and it failed its check on films. For about 55 bulk oxide glasses at room temperature, it gave a median 0.8 of the measured value, and 0.65 to 1.1 for eight in ten. About a quarter of those were measured as diffusivities, which we multiplied by our own heat capacities. For 19 oxide and nitride films the median was 0.8 too, but that range was 0.5 to 1.6, and it predicted the changes between one laboratory's films no better than assuming none. In–Zn and In–Ga–Zn oxides read 0.45 to 0.75, and no oxide of Hf or Zr could be checked. Other temperatures are nearly unchecked, and the cold values can be much lower still, as Si₃N₄'s was at 100 K.", "at_300_k_w_per_m_k": 0.939, "along_x_y_and_z_at_300_k_w_per_m_k": [0.908, 0.879, 1.03], "by_temperature_w_per_m_k": {"100 K": 0.448, "150 K": 0.636, "200 K": 0.772, "250 K": 0.869, "300 K": 0.939, "400 K": 1.03, "500 K": 1.07, "600 K": 1.1}}, "dielectric_response": {"method": "Perturbation theory in r²SCAN+rVV10 by our DFT code, on a shifted 2×2×2 mesh, with the ions' part from the harmonic modes at Γ. One soft mode can dominate that part in a cell.", "known_error": "These weren't themselves checked against measurements. In 356 oxide cells both constants were a median 2% above those of a method in VASP, whose static constant erred by about 25% against measured oxides. That one was 1.6 to 1.8 times too high for five of nine films with much La or Zr, and only 0.4 to 0.6 of the four highest measured constants, those of Nb₂O₅, SrTa₂O₆, LaLuO₃ and a bismuth borate.", "electronic_dielectric_constant": 4.08, "static_dielectric_constant": 17.7, "mean_born_charges_e": {"Al": 2.93, "O": -2.35, "Si": 3.43, "Zr": 4.99}}, "run_times": ["r²SCAN+rVV10 relaxation, perturbation theory with a field and Allen–Feldman sums in our DFT code (97 atoms): 524 s on 16 vCPUs (AMD EPYC)."]}